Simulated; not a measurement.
{"formula": "NiPt2Ag", "space_group": "R-3m", "property": "surface energy and work function", "of": {"face": "(0 0 0 1)", "terminations": ["Ag, with Pt at 2.43 Å beneath it as cut", "Pt, with Ni at 2.04 Å beneath it as cut"]}, "method": {"name": "r²SCAN on a slab", "program": "dft", "known_error": "In our r²SCAN tests on four faces of Fe and Ni, work functions were 0.25 to 1.0 eV too low, and Fe's mean surface energy matched measurement; other magnets' are untested."}, "notes": ["The slab was started in the crystal's magnetic order, and no other was tried at the face.", "The surface stress is rough: in our test on one face of a metal, it went from 0.8 to 1.9 N/m with the mesh and the thickness.", "The moments are sizes, for each element's outermost atoms, however deep those lie. Each is within a sphere whose radius is about 0.4 of its atom's shortest bond, so a change in that bond at the face changes the value by that alone.", "The cut breaks 45.3 Pt–Ag (2.91 Å) bonds per nm², for the two new faces together.", "The slab's two sides differ, so its energy and stress are their means, and any pair of numbers is in the order of the terminations.", "The slab is bare and stoichiometric. A learned potential (PET-OMat) chose its cut and starting positions, from which r²SCAN relaxed it, with its middle held. A reconstruction may have been missed, and no other thickness was tried.", "The values leave out spin–orbit coupling.", "The remaining notes are on the crystal's structure and ground state.", "r²SCAN can give a metal moments that are too large, or that the real one lacks, and can choose the wrong order."], "values": {"mean_surface_energy_J_per_m2": 1.07, "work_function_eV": [4.72, 4.99], "mean_tensile_surface_stress_averaged_over_directions_N_per_m": 2.1, "outer_atoms_move_out_from_slab_middle_A": [{"Ag": 0.03}, {"Pt": -0.02}], "moment_within_spheres_of_topmost_atoms_μB": [{"Ni": 1.14}, {"Ni": 1.19}], "their_moment_within_spheres_in_the_crystal_μB": [{"Ni": 1.11}, {"Ni": 1.11}]}, "structure": {"cell": {"a": 2.765, "c": 26.797}, "sites": [["Ni", "3a", 0, 0, 0], ["Pt", "6c", 0, 0, 0.2573], ["Ag", "3b", 0, 0, 0.5]], "relaxed_in": "r²SCAN", "starting_structure": "a calculated one from the Alexandria database", "slab": {"atoms": 8, "thickness_A": 17.9, "surface_cell": {"a": 2.76, "b": 2.76, "gamma": 120.0}}}, "ground_state": {"method": "r²SCAN", "program": "dft", "energy_above_hull_meV_per_atom": 20, "magnetic_order": "ferromagnetic"}, "run_times": {"this_property": ["The learned potential PET-OMat, first guess at the structure, which DFT may not use (4 atoms): 9 s on 4 vCPUs (Intel Xeon).", "The learned potential PET-OMat, screening and relaxations of candidate slabs, 3 runs (at most 96 atoms): from 20 s (1 face) to 2.4 min (13 faces) on 16 vCPUs (AMD EPYC), summing to 3.4 min.", "r²SCAN relaxation in a fixed cell, 5 runs (spin-polarised, cell with vacuum): from 14 s (8 atoms, 196 k-points, 3 steps) to 4.8 min (40 atoms, 42 k-points, 4 steps) on 16 vCPUs (Intel Xeon), summing to 15 min.", "r²SCAN single point, 4 runs (spin-polarised): from 66 s (8 atoms, 400 k-points, cell with vacuum) to 3.0 min (4 atoms, 3,480 k-points) on 4 vCPUs (Intel Xeon), summing to 8.0 min.", "r²SCAN single point, 5 runs (spin-polarised): from 98 s (20 atoms, 120 k-points, cell with vacuum) to 7.1 min (40 atoms, 80 k-points, cell with vacuum) on 16 vCPUs (Intel Xeon), summing to 22 min.", "Together these used 11 vCPU-hours.", "These runs were for 5 cuts of its faces together."]}}